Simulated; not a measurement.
{"step": "Ta((CH3)3CN)(CH3NCH2)(N(CH3)2)2* → Ta((CH3)3CN)(N(CH3)2)2* + CH3NCH2*", "face": "TaSi₂(10-12)", "about": "Part of a network of reactions for the thermal atomic layer deposition of TaSi2 on itself. The slab was cut from the crystal at rev-vdW-DF2's lattice (a = 4.800, c = 6.586 Å), and is 7.6 Å thick, with its lowest 52% of atoms held and Si outermost. In rev-vdW-DF2 it had the lowest surface energy of 24 endings of 6 low-index faces that aren't polar, each in its smallest cell, at chemical potentials midway between those of the film's equilibria with its two neighbouring solids. In rev-vdW-DF2's tests of this slab with Cl, CO and an adatom, a finer k-mesh than the energies' moved an energy of adsorption by up to 0.009 eV (0.6%), a wider cell (where the site was the same) by 0.01 eV (0.7%), and more held layers by 0.06 eV (3.8%), where the percentages are of those energies' mean size.", "method": "Plane-wave PAW DFT in our DFT code. rev-vdW-DF2 made the structures and vibrations, from starts that learned potentials proposed, and r²SCAN+rVV10, optB88-vdW and RPBE are single points on those structures. optB88-vdW is close kin to rev-vdW-DF2, so their agreement shows little, and RPBE has no dispersion, so it binds large fragments too weakly. A star marks what is adsorbed. Each fragment is alone in its cell on a clean face, where a film that grows is crowded and rough. Energies are electronic, with no zero-point energy unless they say so. The slab is Ta36Si80, with its lowest 60 atoms held, in a cell of 2.04 nm² by 25 Å, with a dipole correction. Its k-mesh is 2×2 shifted for structures and 2×2 shifted for energies, which are extrapolated from a Gaussian smearing of 0.2 eV. Each energy had a search for lower electronic states. rev-vdW-DF2's also tested for a magnet, and the other methods have spin only where it found one. Wavenumbers are with the slab held still, so by the reduced mass the stretch of a bond to one of its atoms is too low, by up to about half where that atom is much the lighter. Reactants and products are each at their lowest found, and apart, from runs that aren't among those timed here. Atoms count as bonded within 1.22 times the sum of their covalent radii plus 0.1 Å, and hollows of different stacking aren't told apart.", "search": "The learned potential PET-MAD began 18 scans and 40 guesses with the bonds half made, and refined the lowest, which it also tried at 24 other places. Another learned potential climbed from 32 copies of the lowest tops. DFT tried 2 of the lowest paths, and a lower one may exist. Moves between sites and conformers are taken to be faster than the step. One calculator jumped between all these structures, which is the likely cause of any warning on its trajectory's energy.", "known_errors": ["Against 15 barriers of small molecules on Ru, Rh, Ir and NiAl, derived from measurements (three are those of functionals that match molecular beams, one of them RPBE), the mean absolute error was 0.41 eV (46% of the mean size) in rev-vdW-DF2, 0.50 (55%) in r²SCAN+rVV10, 0.35 (39%) in optB88-vdW and 0.16 (18%) in RPBE. On average rev-vdW-DF2 put the 7 from the gas 0.56 eV (77%) too low, the 5 splittings on the surface 0.29 eV (31%) too low and the 3 recombinations 0.28 eV (22%) too high. In rev-vdW-DF2, 29 differences between them of over 0.2 eV (0.87 on average) were 58% off, and 86% had the right sign. So rev-vdW-DF2 missed our pass mark (0.2 eV and 25%, with differences under 50% off and 85% right in sign). RPBE met it. Trends between faces are barely tested. No measured case had a halogen, a precursor or a large ligand, or was on Mo or a silicide.", "In all 26 whole reactions that were checked against tabulated enthalpies (of metal halides, carbonyls and RuO₄), all four methods put the way from the gaseous precursor to the film too far uphill, by a mean 1.6 to 1.9 eV a molecule (47% to 57% of the mean size). Their spread doesn't show this error, and how it's shared among the steps is unknown.", "A random 162 steps were searched again on PET-MAD alone, about three times as hard and from another seed. In rev-vdW-DF2 its top was over 0.1 eV lower (about 14% of a typical barrier) in 24, and that much higher in 11. Only 10 of the lower ones were converged saddles that lead to the products, and those were at most 0.5 eV lower.", "As a test of the program alone, VASP made r²SCAN+rVV10 single points on the same structures for 1099 steps of smaller fragments without spin. Its barriers differed from our DFT code's by a mean 0.004 eV (0.6% of their mean size), and by at most 0.03."], "outcome": "The top is a saddle that was converged on DFT's forces, with a negative curvature along its mode. DFT relaxations from its two sides gave the structures before and after it. Those could stop at 0.05 eV/Å, so either may be a shelf and no true minimum.", "top_above_the_reactants_eV": {"rev-vdW-DF2": 0.78, "r²SCAN+rVV10": 0.89, "optB88-vdW": 0.79, "RPBE": 1.13, "range": "0.35 eV, 39% of their mean size (0.11 eV without RPBE)"}, "reaction_energy_eV": {"rev-vdW-DF2": -1.23, "r²SCAN+rVV10": -1.29, "optB88-vdW": -1.08, "RPBE": -0.74, "range": "0.55 eV, 51% of their mean size (0.21 eV without RPBE)", "signs": "agree"}, "rates": {"about": "By transition-state theory, at kT/h over the highest in free energy of the top and the two sides, with no tunnelling, diffusion or count of equivalent paths. Where two fragments meet, a constant is per site, and is to be multiplied by both coverages. The adsorbate's atoms vibrate harmonically on a rigid slab, with imaginary modes and those under 50 cm⁻¹ raised to that, which understates the entropy of what is loosely bound.", "°C": [200, 300, 400], "forward": {"rev-vdW-DF2_zero_point_change_to_the_top_eV": -0.01, "rev-vdW-DF2_prefactor_over_the_top_at_300_°C_per_s": "3.0e+12", "log10_rate_constant_per_s": {"rev-vdW-DF2": [4.3, 5.7, 6.8], "r²SCAN+rVV10": [3.1, 4.8, 5.9], "optB88-vdW": [4.1, 5.6, 6.7], "RPBE": [0.5, 2.6, 4.1], "range": [3.8, 3.1, 2.7], "range_without_RPBE": [1.2, 0.9, 0.9]}}, "backward": {"rev-vdW-DF2_zero_point_change_to_the_top_eV": 0.01, "rev-vdW-DF2_prefactor_over_the_top_at_300_°C_per_s": "2.6e+13", "log10_rate_constant_per_s": {"rev-vdW-DF2": [-8.1, -4.3, -1.7], "r²SCAN+rVV10": [-9.9, -5.8, -2.9], "optB88-vdW": [-6.7, -3.1, -0.7], "RPBE": [-6.7, -3.2, -0.7], "range": [3.2, 2.7, 2.2], "range_without_RPBE": [3.2, 2.7, 2.2]}}}, "in_rev-vdW-DF2": {"apart": {"Ta((CH3)3CN)(CH3NCH2)(N(CH3)2)2*": "Ta to 1 Si and 1 Ta; C to 1 Si; N to 1 Ta; N to 1 Si", "Ta((CH3)3CN)(N(CH3)2)2*": "Ta to 5 Si and 2 Ta; N to 1 Si and 1 Ta; N to 1 Si", "CH3NCH2*": "C to 1 Si; N to 1 Si and 1 Ta"}, "along_the_path": {"before": {"eV_against_the_top_on_the_structures_mesh": -0.55, "parting_Ta1–N5_Å": 2.26, "bonded": "Ta to 2 Si and 1 Ta; C to 1 Si; N to 1 Ta; N to 1 Si"}, "top": {"eV_against_the_top_on_the_structures_mesh": 0.0, "parting_Ta1–N5_Å": 3.4, "bonded": "Ta to 2 Si and 1 Ta; C to 1 Si; N to 1 Ta; N to 1 Si"}, "after": {"eV_against_the_top_on_the_structures_mesh": -0.39, "parting_Ta1–N5_Å": 4.12, "bonded": "Ta to 2 Si and 1 Ta; C to 1 Si; N to 1 Si and 1 Ta; N to 1 Si"}}, "at_the_top": {"bonds_to_the_slab_Å": {"Ta1–Si(s)": [2.89, 3.0], "Ta1–Ta(s)": [3.08], "C2–Si(s)": [1.91], "N5–Ta(s)": [2.09], "N37–Si(s)": [1.93]}, "own_bonds_Å": {"C2–N5": 1.46, "N5–C6": 1.46, "C10–C14": 1.53, "C14–C15": 1.54, "C14–C19": 1.54, "Ta1–N23": 1.79, "C14–N23": 1.45, "Ta1–N28": 2.01, "C24–N28": 1.47, "N28–C29": 1.46, "Ta1–N37": 2.15, "C33–N37": 1.48, "N37–C38": 1.49}, "bader_charge_e": -0.95, "bader_charges_e": {"Ta1": 1.98, "C2": -0.34, "N5": -1.14, "C6": 0.3, "C10": 0.02, "C14": 0.39, "C15": 0.03, "C19": 0.02, "N23": -1.12, "C24": 0.3, "N28": -1.11, "C29": 0.33, "C33": 0.29, "N37": -1.35, "C38": 0.29}, "work_function_eV": {"clean": 4.95, "with_it": 3.83}, "d_band_centre_of_the_bonded_atoms_when_clean_eV": 0.59, "largest_move_of_a_slab_atom_Å": 0.25, "wavenumbers_cm-1": "99i 37 50 55 61 68 86 100 110 127 142 166 179 186 194 203 209 214 219 233 247 255 265 273 276 278 285 294 299 301 324 329 355 362 379 420 454 497 507 516 539 547 613 668 791 890 893 898 926 935 944 1002 1006 1010 1014 1054 1063 1068 1069 1097 1105 1113 1119 1124 1129 1136 1183 1193 1203 1203 1206 1217 1337 1338 1368 1371 1378 1379 1387 1402 1406 1410 1412 1414 1418 1421 1422 1425 1430 1432 1437 1440 1441 1445 1450 1459 1459 2839 2870 2876 2884 2912 2914 2917 2927 2936 2940 2953 2975 2984 2985 3003 3004 3010 3014 3020 3021 3029 3030 3031 3036 3052 3082", "structure_Å": "Ta1 0.00 0.00 1.56; C2 3.75 0.59 1.29; H3 4.78 0.56 1.71; H4 3.11 1.08 2.04; N5 3.27 -0.76 1.00; C6 3.24 -1.62 2.18; H7 2.55 -1.22 2.93; H8 2.93 -2.64 1.91; H9 4.25 -1.68 2.64; C10 -1.80 -3.46 2.55; H11 -1.49 -3.76 1.54; H12 -2.05 -4.37 3.12; H13 -2.72 -2.86 2.46; C14 -0.68 -2.68 3.25; C15 -1.17 -2.24 4.65; H16 -1.46 -3.14 5.22; H17 -2.04 -1.59 4.57; H18 -0.38 -1.72 5.21; C19 0.55 -3.59 3.41; H20 0.28 -4.49 3.97; H21 1.36 -3.07 3.95; H22 0.93 -3.90 2.42; N23 -0.33 -1.50 2.47; C24 1.42 2.46 2.87; H25 0.81 3.07 3.57; H26 2.48 2.59 3.18; H27 1.31 2.87 1.86; N28 1.01 1.05 2.94; C29 1.29 0.57 4.29; H30 0.71 1.16 5.04; H31 2.36 0.70 4.54; H32 1.02 -0.48 4.40; C33 -3.00 0.26 2.54; H34 -3.95 0.80 2.34; H35 -2.84 0.21 3.62; H36 -3.08 -0.75 2.12; N37 -1.87 1.00 1.91; C38 -1.79 2.34 2.54; H39 -2.78 2.83 2.47; H40 -1.50 2.23 3.60; H41 -1.06 2.97 2.02; Ta(s) -0.15 0.03 -1.52; Si(s) 0.44 -2.27 -0.35; Si(s) -2.14 1.18 0.01; Si(s) 3.86 1.51 -0.38; Ta(s) 2.90 -1.18 -1.02"}}, "notes": ["Whatever has over nine atoms other than H is in a wider cell than the rest. Each energy is taken against its own cell's clean slab."], "run_times": ["a search for a fragment's poses with the learned potential PET-MAD (157 atoms): 1,508 s on 16 vCPUs (AMD EPYC).", "a search for a step's saddles with the learned potential PET-MAD (157 atoms): 1,558 s on 16 vCPUs (AMD EPYC).", "rev-vdW-DF2 search for a saddle and its ends in our DFT code, with the learned potential PET-MAD choosing the steps, 2 runs (157 atoms): 1,108 to 3,597 s each on 16 vCPUs (AMD EPYC, Intel Xeon).", "rev-vdW-DF2 relaxation of a slab in our DFT code (116 atoms): 125 s on 16 vCPUs (AMD EPYC).", "rev-vdW-DF2 single point on a slab in our DFT code, with a search for lower electronic states, 3 runs (116 to 157 atoms): 76 to 380 s each on 16 vCPUs (AMD EPYC, Intel Xeon).", "r²SCAN+rVV10 single point on a slab in our DFT code, with a search for lower electronic states, 2 runs (116 to 157 atoms): 307 to 456 s each on 16 vCPUs (AMD EPYC, Intel Xeon).", "optB88-vdW single point on a slab in our DFT code, with a search for lower electronic states, 2 runs (116 to 157 atoms): 67 to 206 s each on 16 vCPUs (AMD EPYC, Intel Xeon).", "RPBE single point on a slab in our DFT code, with a search for lower electronic states, 2 runs (116 to 157 atoms): 66 to 98 s each on 16 vCPUs (AMD EPYC, Intel Xeon).", "searches for saddles and their ends with a learned potential, and not DFT (157 atoms): 18 s on one shared H100.", "rev-vdW-DF2 force constants of an adsorbate by finite differences in our DFT code, 7 runs (157 atoms): 1,306 to 3,436 s each on 16 vCPUs (AMD EPYC, Intel Xeon)."]}